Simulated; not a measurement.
{"material": "Re(0001) on TaB(111) (CrB structure)", "family": "metal films on borides", "design": {"metal": "Re(0001)", "substrate": "TaB(111)"}, "interface": "Re(0001) on TaB(111) (CrB structure)", "metal_structure": "hcp", "model": "A clean film on a clean face, at 0 K. It is strained to a common cell with at least six of its atoms to a layer, and never to a smaller one or a multiple of that, even where the two lattices match, so it usually meets the face at many different sites. The work of adhesion is the work to part them, or twice the metal's surface energy if that is less. The contact angle follows from it by the Young–Dupré equation.", "method": "r²SCAN+rVV10 with PAW at 450 eV, in the DFT code. The learned potential PET-MAD searched for the face's reconstruction and the film's placing, and DFT relaxed the lowest that it found, with the ceramic's lower half held and the film's outer layers rigid. There is no dipole correction. Each material's crystal and surface energy, and an insulator's band edges, were calculated once beforehand, and aren't among this design's timed runs.", "check_against_measurements": {"summary": "The work of adhesion was compared with published wetting, mostly read at second hand (Samsonov 1973, Passerone 2006 and 2007, and others). Nearly all is of liquid drops, whose works were divided by 0.78, the median ratio of the liquids' measured tensions to the calculated surface energies. On 18 pairs, changes were 1.21 J/m² off, against 1.36 for predicting none. All 18 were calculated to wet fully, though 13 were measured at over 90°, perhaps on oxidised faces. Each value is then twice the metal's surface energy, whatever the substrate. With one disputed pair, Cu on TiB₂, the method is no better than predicting no change. The height is unchecked. Those pairs are all on TiB₂, ZrB₂ and HfB₂, so the other borides are unchecked, as are films of Sb, Bi and compounds.", "properties": {"work of adhesion": {"bar": "missed, with an error in a change of 1.21 J/m² where at most 0.45 was allowed, and 55% of signs right where 80% were needed", "least_change_taken_as_resolved": "1.3 J/m²"}}}, "work_of_adhesion_J_per_m2": 5.07, "work_to_part_J_per_m2": 5.07, "work_to_part_before_sides_relax_J_per_m2": 5.89, "work_to_part_by_PET_MAD_J_per_m2": 4.85, "given_back_as_sides_relax_J_per_m2": {"film": 0.49, "ceramic": 0.33}, "contact_angle_degrees": 54, "metal_surface_energy_J_per_m2": 3.21, "ceramic_surface_energy_mean_of_both_faces_J_per_m2": 3.65, "first_layer_above_highest_ceramic_atom_angstrom": 1.8, "first_layer_to_nearest_ceramic_atom": {"Re–B": {"least_angstrom": 2.11, "mean_angstrom": 2.53, "film_atoms": 12, "film_atoms_near_the_least": 6, "near_means_within_angstrom": 0.35}, "Re–Ta": {"least_angstrom": 2.52, "mean_angstrom": 2.75, "film_atoms": 12, "film_atoms_near_the_least": 10, "near_means_within_angstrom": 0.35}}, "in_the_top_angstrom_of_a_cell_of_the_bare_face": "2 B and 2 Ta", "area_angstrom2": 81.4, "film_principal_strains": [0.027, 0.0064], "angle_as_laid_between_film_shortest_in_plane_bond_and_face_shortest_repeat_degrees": 7.7, "k_mesh": [5, 2, 1], "crystals": ["TaB is indexed in Cmcm, with a = 3.272 Å, b = 8.666 Å, c = 3.150 Å, as DFT relaxed it. It started from the Crystallography Open Database's entry 2310099, which PET-MAD relaxed first."], "structure_relaxed_by_PET_MAD": {"cell_angstrom": [[-3.476, 4.393, 0.0], [-11.575, -8.785, 0.0], [0.0, 0.0, 26.935]], "elements": ["B", "B", "B", "B", "Ta", "Ta", "Ta", "Ta", "Ta", "Ta", "Ta", "Ta", "B", "B", "B", "B", "B", "B", "B", "B", "Ta", "Ta", "Ta", "Ta", "Ta", "Ta", "Ta", "Ta", "B", "B", "B", "B", "B", "B", "B", "B", "Ta", "Ta", "Ta", "Ta", "Ta", "Ta", "Ta", "Ta", "B", "B", "B", "B", "B", "B", "B", "B", "Ta", "Ta", "Ta", "Ta", "Ta", "Ta", "Ta", "Ta", "B", "B", "B", "B", "Re", "Re", "Re", "Re", "Re", "Re", "Re", "Re", "Re", "Re", "Re", "Re", "Re", "Re", "Re", "Re", "Re", "Re", "Re", "Re", "Re", "Re", "Re", "Re", "Re", "Re", "Re", "Re", "Re", "Re", "Re", "Re", "Re", "Re", "Re", "Re", "Re", "Re", "Re", "Re", "Re", "Re", "Re", "Re", "Re", "Re", "Re", "Re"], "positions_angstrom": [[-9.2, -0.462, 5.5], [-10.356, -4.854, 5.5], [-3.413, 3.931, 5.5], [-4.569, -0.462, 5.5], [-5.772, -2.515, 5.654], [-10.404, -2.515, 5.654], [-11.56, -6.908, 5.654], [-4.616, 1.878, 5.654], [-8.069, -4.24, 6.122], [-12.701, -4.24, 6.122], [-2.282, 0.153, 6.122], [-6.914, 0.153, 6.122], [-8.163, -1.862, 6.036], [-9.319, -6.254, 6.036], [-2.376, 2.531, 6.036], [-3.531, -1.862, 6.036], [-9.178, -2.756, 7.627], [-10.334, -7.149, 7.627], [-3.39, 1.636, 7.627], [-4.546, -2.756, 7.627], [-9.282, -0.377, 7.821], [-10.438, -4.769, 7.821], [-3.495, 4.016, 7.821], [-4.65, -0.377, 7.821], [-6.927, -2.131, 8.265], [-11.559, -2.131, 8.265], [-12.715, -6.524, 8.265], [-5.771, 2.262, 8.265], [-8.198, -4.145, 8.452], [-12.829, -4.145, 8.452], [-2.41, 0.248, 8.452], [-7.042, 0.248, 8.452], [-8.006, -0.639, 9.837], [-9.167, -5.028, 9.829], [-13.806, -5.015, 9.865], [-3.386, -0.629, 9.827], [-9.272, -2.664, 10.004], [-10.434, -7.036, 10.038], [-3.494, 1.75, 10.023], [-4.64, -2.66, 10.018], [-6.904, -4.418, 10.395], [-11.572, -4.385, 10.51], [-1.15, 0.012, 10.504], [-5.788, -0.0, 10.509], [-7.03, -2.03, 10.623], [-11.669, -2.025, 10.641], [-12.854, -6.386, 10.685], [-5.908, 2.386, 10.632], [-7.958, -2.917, 11.973], [-12.618, -2.859, 12.077], [-2.235, 1.495, 12.084], [-6.883, 1.496, 12.111], [-8.102, -0.614, 12.27], [-9.214, -4.905, 12.242], [-13.962, -4.896, 12.348], [-3.527, -0.496, 12.211], [-5.716, -2.376, 12.58], [-10.369, -2.283, 12.566], [-11.561, -6.555, 12.631], [-4.665, 2.111, 12.59], [-6.977, -4.299, 12.575], [-11.686, -4.192, 12.991], [-1.214, 0.116, 12.885], [-5.906, 0.094, 12.926], [-18.349, -5.924, 14.685], [-21.402, -5.949, 14.901], [-14.596, -2.975, 15.012], [-17.397, -3.098, 14.409], [-20.035, -3.664, 14.879], [-19.528, -8.216, 14.856], [-10.772, 0.096, 14.665], [-13.65, -0.182, 14.739], [-16.294, -0.676, 14.869], [-15.649, -5.354, 14.873], [-12.45, 2.306, 14.876], [-12.01, -2.429, 14.667], [-17.215, -4.772, 16.919], [-19.944, -5.192, 17.009], [-13.322, -1.832, 17.01], [-16.157, -2.256, 17.014], [-18.889, -2.6, 17.002], [-18.205, -7.362, 17.012], [-21.09, -7.718, 16.943], [-12.272, 0.685, 16.963], [-15.076, 0.362, 16.989], [-14.373, -4.47, 17.06], [-22.834, -5.511, 17.05], [-10.577, -1.492, 16.858], [-18.481, -5.768, 19.21], [-21.279, -6.134, 19.21], [-14.622, -2.84, 19.21], [-17.42, -3.206, 19.21], [-20.218, -3.572, 19.21], [-19.541, -8.33, 19.21], [-10.764, 0.089, 19.21], [-13.562, -0.277, 19.21], [-16.36, -0.643, 19.21], [-15.682, -5.402, 19.21], [-12.502, 2.285, 19.21], [-11.824, -2.474, 19.21], [-17.195, -4.792, 21.435], [-19.993, -5.158, 21.435], [-13.336, -1.864, 21.435], [-16.134, -2.23, 21.435], [-18.932, -2.596, 21.435], [-18.255, -7.354, 21.435], [-21.053, -7.72, 21.435], [-12.276, 0.699, 21.435], [-15.074, 0.333, 21.435], [-14.396, -4.426, 21.435], [-22.791, -5.524, 21.435], [-10.538, -1.498, 21.435]]}, "structure_relaxed_by_DFT": {"cell_angstrom": [[-3.476, 4.393, 0.0], [-11.575, -8.785, 0.0], [0.0, 0.0, 26.935]], "elements": ["B", "B", "B", "B", "Ta", "Ta", "Ta", "Ta", "Ta", "Ta", "Ta", "Ta", "B", "B", "B", "B", "B", "B", "B", "B", "Ta", "Ta", "Ta", "Ta", "Ta", "Ta", "Ta", "Ta", "B", "B", "B", "B", "B", "B", "B", "B", "Ta", "Ta", "Ta", "Ta", "Ta", "Ta", "Ta", "Ta", "B", "B", "B", "B", "B", "B", "B", "B", "Ta", "Ta", "Ta", "Ta", "Ta", "Ta", "Ta", "Ta", "B", "B", "B", "B", "Re", "Re", "Re", "Re", "Re", "Re", "Re", "Re", "Re", "Re", "Re", "Re", "Re", "Re", "Re", "Re", "Re", "Re", "Re", "Re", "Re", "Re", "Re", "Re", "Re", "Re", "Re", "Re", "Re", "Re", "Re", "Re", "Re", "Re", "Re", "Re", "Re", "Re", "Re", "Re", "Re", "Re", "Re", "Re", "Re", "Re", "Re", "Re"], "positions_angstrom": [[-9.2, -0.462, 5.5], [-10.356, -4.854, 5.5], [-3.413, 3.931, 5.5], [-4.569, -0.462, 5.5], [-5.772, -2.515, 5.654], [-10.404, -2.515, 5.654], [-11.56, -6.908, 5.654], [-4.616, 1.878, 5.654], [-8.069, -4.24, 6.122], [-12.701, -4.24, 6.122], [-2.282, 0.153, 6.122], [-6.914, 0.153, 6.122], [-8.163, -1.862, 6.036], [-9.319, -6.254, 6.036], [-2.376, 2.531, 6.036], [-3.531, -1.862, 6.036], [-9.178, -2.756, 7.627], [-10.334, -7.149, 7.627], [-3.39, 1.636, 7.627], [-4.546, -2.756, 7.627], [-9.282, -0.377, 7.821], [-10.438, -4.769, 7.821], [-3.495, 4.016, 7.821], [-4.65, -0.377, 7.821], [-6.927, -2.131, 8.265], [-11.559, -2.131, 8.265], [-12.715, -6.524, 8.265], [-5.771, 2.262, 8.265], [-8.198, -4.145, 8.452], [-12.829, -4.145, 8.452], [-2.41, 0.248, 8.452], [-7.042, 0.248, 8.452], [-8.016, -0.64, 9.839], [-9.174, -5.027, 9.832], [-13.818, -5.01, 9.86], [-3.399, -0.624, 9.829], [-9.289, -2.663, 9.999], [-10.455, -7.036, 10.026], [-3.523, 1.758, 10.02], [-4.658, -2.658, 10.019], [-6.912, -4.413, 10.396], [-11.579, -4.376, 10.501], [-1.162, 0.025, 10.491], [-5.808, 0.009, 10.515], [-7.054, -2.015, 10.626], [-11.685, -2.017, 10.633], [-12.872, -6.371, 10.667], [-5.916, 2.406, 10.622], [-7.985, -2.925, 11.992], [-12.643, -2.868, 12.075], [-2.243, 1.513, 12.069], [-6.914, 1.503, 12.179], [-8.128, -0.613, 12.274], [-9.229, -4.917, 12.249], [-13.971, -4.889, 12.346], [-3.528, -0.482, 12.216], [-5.738, -2.367, 12.567], [-10.381, -2.285, 12.566], [-11.581, -6.554, 12.593], [-4.68, 2.126, 12.586], [-6.985, -4.305, 12.588], [-11.68, -4.201, 12.977], [-1.213, 0.145, 12.858], [-5.942, 0.077, 12.97], [-18.374, -5.937, 14.661], [-21.361, -5.949, 14.879], [-14.566, -2.957, 14.957], [-17.386, -3.082, 14.395], [-19.954, -3.665, 14.885], [-19.471, -8.228, 14.81], [-10.72, 0.087, 14.685], [-13.63, -0.196, 14.718], [-16.285, -0.664, 14.854], [-15.671, -5.319, 14.87], [-12.436, 2.27, 14.852], [-11.969, -2.434, 14.712], [-17.2, -4.793, 16.871], [-19.941, -5.214, 16.948], [-13.3, -1.839, 16.945], [-16.127, -2.267, 16.931], [-18.874, -2.588, 16.947], [-18.176, -7.372, 16.961], [-21.035, -7.748, 16.908], [-12.25, 0.674, 16.912], [-15.026, 0.34, 16.931], [-14.344, -4.461, 16.994], [-22.79, -5.543, 16.98], [-10.525, -1.5, 16.842], [-18.457, -5.772, 19.171], [-21.255, -6.138, 19.171], [-14.598, -2.844, 19.171], [-17.396, -3.21, 19.171], [-20.194, -3.576, 19.171], [-19.517, -8.334, 19.171], [-10.74, 0.085, 19.171], [-13.538, -0.281, 19.171], [-16.336, -0.647, 19.171], [-15.658, -5.406, 19.171], [-12.478, 2.281, 19.171], [-11.8, -2.478, 19.171], [-17.171, -4.796, 21.396], [-19.969, -5.162, 21.396], [-13.312, -1.867, 21.396], [-16.11, -2.234, 21.396], [-18.908, -2.6, 21.396], [-18.231, -7.358, 21.396], [-21.029, -7.724, 21.396], [-12.252, 0.695, 21.396], [-15.05, 0.329, 21.396], [-14.372, -4.43, 21.396], [-22.767, -5.528, 21.396], [-10.514, -1.501, 21.396]]}, "run_times": ["search of a film's placings with PET-MAD (112 atoms): 55 s on 16 vCPUs (Intel Xeon).", "r²SCAN+rVV10 relaxation of a slab, 5 runs (48 to 112 atoms): 47 to 479 s each on 16 vCPUs (Intel Xeon)."]}